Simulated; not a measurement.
{"formula": "HfGa2Al6", "space_group": "C2/m", "property": "optical response and colour of a metal", "method": {"name": "r²SCAN", "program": "dft", "known_error": "In our tests on 21 metals, its reflectance near 633 nm missed the measured one by 4 percentage points in the median, but by 19 to 28 in copper, TiN and AuAl₂, and in an earlier test by 38 in VN."}, "notes": ["The spectrum is that of independent particles, without local fields or spin–orbit coupling. The free electrons' damping isn't calculated, but taken as 0.1 eV. The transitions between bands are smeared by 0.1 eV, and their lifetimes, which would smooth peaks and dips, are left out.", "A reflectance is a flat surface's at normal incidence, and the colour is that of its mirror reflection in daylight. They and ε are means over polarisations. The film is free-standing and has that mean ε, and the sunlight is AM1.5G. The sphere is far smaller than the wavelength, and a value for a range is a mean over photon energy.", "The lowest plasmon is taken as the first energy at which ε₁ rises through zero with an ε₂ under 2, or under 5 if that zero is sharp. The strongest peak of energy loss can lie far higher. Over 8 eV ε₁ often grazes zero, so the plasmon can be many eV wide, and another zero could have counted. Its energy hasn't been tested against measurement."], "values": {"unscreened_plasma_energy_of_free_electrons_eV": 5.78, "least_unscreened_plasma_energy_over_polarisations_eV": 4.85, "polarisation_of_plasmon_and_onset": "in the direction in which the crystal conducts best", "lowest_plasmon_eV": 15.7, "interband_onset_eV": null, "reflectance_percent": {"450 nm": 74, "550 nm": 74, "633 nm": 72, "650 nm": 72}, "permittivity_at_633_nm": {"ε1": -16, "ε2": 50}, "interband_ε2": {"0.5 eV": 109, "0.75 eV": 83, "1 eV": 73, "1.25 eV": 63, "1.5 eV": 56, "2 eV": 48, "3 eV": 22, "5 eV": 4.7}, "plasmonic_quality_−ε1/ε2_at_633_nm": 0.32, "colour_CIELAB": {"L*": 89, "a*": 0, "b*": -1, "C*": 1}, "sunlight_absorbed_by_an_opaque_piece_percent": 26, "daylight_through_a_10_nm_film_percent": 8, "width_of_hyperbolic_range_eV": 0.0, "absorption_of_a_small_sphere_in_water_um2_per_um3": {"400 to 700 nm": 6.4, "700 to 1350 nm": 2.4}, "mean_interband_ε2_from_800_to_2500_nm": 74}, "structure": {"cell": {"a": 9.711, "b": 3.872, "c": 8.514, "beta": 110.05}, "sites": [["Hf", "2a", 0, 0, 0], ["Ga", "4i", 0.3429, 0, 0.7615], ["Al", "4i", 0.0165, 0, 0.6678], ["Al", "4i", 0.3232, 0, 0.1084], ["Al", "4i", 0.3335, 0, 0.4398]], "relaxed_in": "r²SCAN", "starting_structure": "a calculated one from the Alexandria database"}, "ground_state": {"method": "r²SCAN", "program": "dft", "energy_above_hull_meV_per_atom": 87, "magnetic_order": "none"}, "notes_on_the_results": {"notes": ["The free electrons' plasma energy is 5.78 eV (6.6 along a, 5.7 along b and 4.8 perpendicular to the ab plane). The plasmon is given for light polarised in the direction in which the crystal conducts best. With the transitions between bands, the lowest plasmon lies at 15.70 eV, where that polarisation's ε₁ rises through zero and ε₂, with the free electrons' part, is 0.19.", "For light polarised in the direction in which the crystal conducts best, the ε₂ of the transitions between bands is already over 1 at 0.3 eV, the lowest energy that is looked at, so no onset is given. A clear window, in which it stays under 1 just above the plasmon, is looked for only where the plasmon lies under 5 eV.", "At 633 nm, depending on the polarisation, the reflectance runs from 69 to 76%, a contrast of 7 points.", "The absorption of a small sphere of it in water has no strong, clear peak between 0.5 and 5 eV, but rises to 40 μm² per μm³ by 5 eV. The sphere's plasmon needs ε₁ near −3.5 and a small ε₂.", "From 1.25 eV to 1.39 eV, ε₁ is negative for one polarisation and positive for another. But to count as hyperbolic it has to be larger in size than ε₂ in both, and no such range is 0.05 eV wide. Within that stretch it comes nearest at 1.32 eV, where ε is −15 + 52i along b and 0.62 + 60i at 13° from c."]}, "run_times": {"this_property": ["r²SCAN single point with independent-particle optics (9 atoms, 480 k-points, 240-point k-mesh for the optics, 88 bands, k·p interpolation between the k-points): 33 s on 16 vCPUs (AMD EPYC)."]}}